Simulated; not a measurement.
{"formula": "CaCu2P2", "space_group": "I4/mmm", "property": "electric field gradients and quadrupole couplings", "method": {"name": "r²SCAN", "program": "dft", "known_error": "In our tests on 74 crystals, 83 quadrupole couplings of various elements lay typically 10% from the measured ones, and within 25% four times in five, though small ones can be far off."}, "notes": ["The gradients are for atoms at rest. Vzz is the tensor's principal value of largest size. A coupling is the size of eQVzz/h, for the isotope's tabulated quadrupole moment Q (Stone, IAEA, INDC(NDS)-0833, 2021)."], "caution": "Some of these results are doubtful; see the notes after them.", "values": {"sites": {"Ca": {"Vzz_1e21_V_per_m2": -0.12, "asymmetry": 0.0, "isotope": "43Ca", "quadrupole_coupling_size_MHz": 0.123, "highest_NQR_line_MHz": 0.026}, "Cu": {"Vzz_1e21_V_per_m2": -0.5, "asymmetry": 0.0, "Vzz_axis": "along c", "isotope": "63Cu", "quadrupole_coupling_size_MHz": 2.67, "highest_NQR_line_MHz": 1.33}, "P": {"Vzz_1e21_V_per_m2": 9.23, "asymmetry": 0.0}}}, "structure": {"cell": {"a": 4.002, "c": 9.69}, "sites": [["Ca", "2a", 0, 0, 0], ["Cu", "4d", 0, 0.5, 0.25], ["P", "4e", 0, 0, 0.3812]], "relaxed_in": "r²SCAN", "starting_structure": "a calculated one from the Materials Project"}, "ground_state": {"method": "r²SCAN", "program": "dft", "energy_above_hull_meV_per_atom": 20, "magnetic_order": "none"}, "notes_on_the_results": {"notes": ["By Löwdin's projections, Cu's d orbitals hold 9.74 electrons, and dxy + dx²−y² − (dxz + dyz)/2 − dz² is 0.00, with z along the axis of Vzz. These counts move charge from anions to cations, so they compare only between sites with like neighbours, and to about 0.03 electron. A positive imbalance makes Vzz more positive, but uneven p orbitals, which aren't counted, often outweigh it.", "At Ca and P, a coarser mesh of k-points may change the gradient by up to a quarter, or by 0.04 × 10²¹ V/m² where it is small."]}, "run_times": {"this_property": ["r²SCAN single point with electric field gradients, 2 runs (5 atoms): 15 s (3,087 k-points) and 22 s (4,800 k-points) on 4 vCPUs (AMD EPYC).", "r²SCAN single point (5 atoms, 1,125 k-points): 8 s on 4 vCPUs (AMD EPYC).", "Together these used 3.0 vCPU-minutes."]}}